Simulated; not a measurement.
{"formula": "SrAl2S4", "space_group": "I422", "property": "relaxed structure and formation energy", "method": {"name": "r²SCAN", "program": "dft", "known_error": "On compounds other than oxides and halides in our tests, it missed measured formation enthalpies by 0.06 eV per atom and volumes by 1.6% on average. Its competing phases and elements may have used any of our builds. Put on one zero, their energies agreed within 0.13 meV per atom in nine of ten, but about one magnetic run in fifty ended in another state."}, "notes": ["A learned potential took the relaxation's first steps, and DFT finished it. No distortion of lower symmetry was looked for, except any that an order of spins or orbitals brings, so the crystal may be unstable against one.", "The hull is built from a list of measured and predicted phases of these elements, in the same method. Most of those were relaxed by a learned potential and then loosely by DFT, which in a few left the potential's cell as it was.", "The formation energy is relative to fcc Sr (ferromagnetic in r²SCAN, unlike the real metal; the moments lower that metal by about 8 meV per Sr atom), fcc Al and orthorhombic S₈.", "The gap in r²SCAN is typically 20 to 30% too narrow, by our tests."], "structure": {"cell": {"a": 7.494, "c": 5.894}, "sites": [["Sr", "2a", 0, 0, 0], ["Al", "4c", 0, 0.5, 0], ["S", "8j", 0.1615, 0.6615, 0.25]], "relaxed_in": "r²SCAN", "before_relaxation": {"source": "a calculated one from the Alexandria database", "space_group": "I422", "cell": {"a": 7.533, "c": 5.928}, "sites": [["Sr", "2a", 0, 0, 0], ["Al", "4c", 0, 0.5, 0], ["S", "8j", 0.1617, 0.6617, 0.25]]}}, "values": {"formation_energy_eV_per_atom": -1.674, "energy_above_hull_meV_per_atom": 27, "cohesive_energy_eV_per_atom": 4.65, "band_gap_eV": 4.34, "gap_is_direct": false, "least_direct_gap_eV": 4.43, "density_g_per_cm3": 2.71, "volume_Å3_per_atom": 23.64, "magnetic_order": "none", "dimensions_of_bonding": 3, "is_polar": false, "nearest_neighbours_Å": {"Al–S": 2.26, "Sr–S": 3.17}, "neighbours": {"Sr": "8 S at 3.17 Å", "Al": "4 S at 2.26 Å [AlS₄ tetrahedron, angles 99 to 115°]", "S": "2 Al at 2.26 Å (81° apart) and 2 Sr at 3.17 Å"}, "shortest_distances_of_other_pairs_Å": {"Al–Al": 2.95, "Sr–Al": 3.75}, "lowest_mixture_of_other_formulas": [{"formula": "SrAl4S7", "space_group": "Pmn2_1", "share_of_atoms": 0.857, "formation_energy_eV_per_atom": -1.469, "structure_is_by_analogy": true}, {"formula": "SrS", "space_group": "Fm-3m", "share_of_atoms": 0.143, "formation_energy_eV_per_atom": -2.464, "structure_is_from": "the Materials Project"}], "energy_above_that_mixture_meV_per_atom": -64}, "notes_on_the_results": {"notes": ["Through its 8 S, Sr shares edges with 4 Al, and corners with 8 Sr and 8 Al. Through its 4 S, Al shares edges with 2 Sr and 2 Al, and corners with 4 Sr.", "The crystal lies 27 meV per atom above another structure of this formula, one from the Materials Project in space group Fddd. That structure has a formation energy of −1.702 eV per atom and 23.5 Å³ per atom, and is listed with 56 atoms in its primitive cell. On its own mesh of k-points, that structure's gap is 4.2 eV in r²SCAN. The Materials Project or the COD lists a sample in that space group.", "No moments survive from a start with parallel spins.", "The band gap is indirect, from the zone-boundary point k = (1, 0, 0) to a point near k = (0.36, 0.36, 0). The least direct gap lies at a point near k = (0.36, 0.36, 0). Here k is in the reciprocal axes of the conventional cell."]}, "run_times": {"relaxation_and_ground_state": ["The learned potential PET-MAD, first guess at the structure, which DFT may not use (7 atoms): 14 s on 4 vCPUs (Intel Xeon).", "r²SCAN single point, 2 runs (7 atoms): 4 s (256 k-points) and 5 s (4×4×4 k-mesh, spin-polarised) on 4 vCPUs (AMD EPYC).", "r²SCAN relaxation (7 atoms, 4×4×4 k-mesh, 5 steps): 6 s on 4 vCPUs (AMD EPYC).", "r²SCAN single point with band energies, 2 runs (7 atoms, 4×4×4 k-mesh): 5 s (bands at 24 k-points) and 18 s (bands at 60 k-points) on 4 vCPUs.", "Together these used 3.5 vCPU-minutes."]}}